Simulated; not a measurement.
{"formula": "K2Ti8O17", "space_group": "C2/m", "property": "relaxed structure and formation energy", "method": {"name": "r²SCAN", "program": "dft", "known_error": "On oxides and halides in our tests, it missed measured formation enthalpies by 0.07 eV per atom and volumes by 1% on average. Its competing phases and elements may have used any of our builds. Put on one zero, their energies agreed within 0.13 meV per atom in nine of ten, but about one magnetic run in fifty ended in another state."}, "notes": ["A learned potential took the relaxation's first steps, and DFT finished it. No distortion of lower symmetry was looked for, except any that an order of spins or orbitals brings, so the crystal may be unstable against one.", "The hull is built from a list of measured and predicted phases of these elements, in the same method. Most of those were relaxed by a learned potential and then loosely by DFT, which in a few left the potential's cell as it was.", "In our tests the cohesive energies of 22 transition metals missed by 0.4 eV per atom on average, and a compound carries its elements' errors in proportion.", "A label such as Ti1 counts that element's sites, in the structure's order.", "The formation energy is relative to bcc K, ω-Ti (lower in r²SCAN than its usual form) and O₂ molecules.", "Our list of phases has no other structure of this formula, so none was compared.", "The relaxed crystal is itself among the listed phases, one from the Materials Project.", "In a wide-gap oxide of Ti, V, Nb, Ta, Mo or W, the gap in r²SCAN is typically 0 to 15% below the measured edge of absorption, by our tests."], "structure": {"cell": {"a": 15.752, "b": 3.768, "c": 12.03, "beta": 96.04}, "sites": [["K", "4i", 0.446, 0, 0.1959], ["Ti", "4i", 0.1104, 0, 0.0699], ["Ti", "4i", 0.1522, 0, 0.3272], ["Ti", "4i", 0.1941, 0, 0.5757], ["Ti", "4i", 0.241, 0, 0.8314], ["O", "2a", 0, 0, 0], ["O", "4i", 0.0666, 0, 0.2168], ["O", "4i", 0.108, 0, 0.461], ["O", "4i", 0.1513, 0, 0.7092], ["O", "4i", 0.1693, 0, 0.9344], ["O", "4i", 0.229, 0, 0.1813], ["O", "4i", 0.2722, 0, 0.4325], ["O", "4i", 0.313, 0, 0.6782], ["O", "4i", 0.3615, 0, 0.9161]], "relaxed_in": "r²SCAN", "before_relaxation": {"source": "a calculated one from the Materials Project", "space_group": "C2/m", "cell": {"a": 15.752, "b": 3.779, "c": 12.021, "beta": 95.63}, "sites": [["K", "4i", 0.4449, 0, 0.1948], ["Ti", "4i", 0.1101, 0, 0.0705], ["Ti", "4i", 0.1514, 0, 0.3278], ["Ti", "4i", 0.1946, 0, 0.576], ["Ti", "4i", 0.2422, 0, 0.8314], ["O", "2a", 0, 0, 0], ["O", "4i", 0.0653, 0, 0.2181], ["O", "4i", 0.1073, 0, 0.4631], ["O", "4i", 0.1519, 0, 0.7107], ["O", "4i", 0.1704, 0, 0.9361], ["O", "4i", 0.2279, 0, 0.1817], ["O", "4i", 0.2716, 0, 0.4322], ["O", "4i", 0.3137, 0, 0.6777], ["O", "4i", 0.3624, 0, 0.9151]]}}, "values": {"formation_energy_eV_per_atom": -3.213, "energy_above_hull_meV_per_atom": 14, "cohesive_energy_eV_per_atom": 6.45, "band_gap_eV": 3.32, "gap_is_direct": false, "least_direct_gap_eV": 3.34, "density_g_per_cm3": 3.43, "volume_Å3_per_atom": 13.15, "magnetic_order": "none", "dimensions_of_bonding": 3, "is_polar": false, "nearest_neighbours_Å": {"Ti–O": 1.76, "K–O": 2.67}, "neighbours": {"K": "8 O at 2.67 to 3.20 Å [3 more O at 3.40 to 3.49 Å]", "Ti1, Ti2, Ti3 and Ti4": "6 O at 1.76 to 2.26 Å [TiO₆ octahedron, uneven bonds, angles 77 to 111°]", "O1": "2 Ti at 1.85 Å (180° apart) and 4 K at 3.20 Å", "O2 and O4": "2 Ti at 1.79 to 1.96 Å (111° apart) and 2 K at 2.67 to 2.75 Å", "O3": "2 Ti at 1.82 and 1.83 Å (110° apart)", "O5": "2 Ti at 1.76 and 1.96 Å (169° apart) and 2 K at 2.95 Å", "O6, O7 and O8": "4 Ti at 1.95 to 2.26 Å", "O9": "3 Ti (2 at 1.94 and 1 at 2.06 Å)"}, "shortest_distances_of_other_pairs_Å": {"Ti–Ti": 2.99, "K–Ti": 3.48, "K–K": 3.77}, "lowest_mixture_of_other_formulas": [{"formula": "K2Ti6O13", "space_group": "C2/m", "share_of_atoms": 0.778, "formation_energy_eV_per_atom": -3.199, "structure_is_from": "the Materials Project"}, {"formula": "TiO2", "space_group": "I4_1/amd", "share_of_atoms": 0.222, "formation_energy_eV_per_atom": -3.326, "structure_is_from": "the Materials Project"}], "energy_above_that_mixture_meV_per_atom": 14}, "notes_on_the_results": {"notes": ["Through its 6 O, Ti1 shares edges with 3 Ti, and corners with 4 Ti (Ti–O–Ti 153 to 180°). Through their 6 O, Ti2 and Ti3 each share edges with 6 Ti, and corners with 2 Ti (Ti–O–Ti 147°). Through its 6 O, Ti4 shares edges with 5 Ti, and corners with 3 Ti (Ti–O–Ti 150 to 169°). That count leaves out K.", "The TiO₂ in the mixture lies 14 meV per atom below its usual form, which is in space group P4_2/mnm (COD 9001681).", "No moments survive from a start with parallel spins.", "The band gap is indirect, from the zone-boundary point k = (0.5, 0.5, 0) to Γ. The least direct gap lies at the zone-boundary point k = (0.5, 0.5, 0). Here k is in the reciprocal axes of the conventional cell."]}, "run_times": {"relaxation_and_ground_state": ["The learned potential PET-MAD, first guess at the structure, which DFT may not use (27 atoms): 22 s on 4 vCPUs (Intel Xeon).", "r²SCAN single point, 2 runs (27 atoms): 9 s (36 k-points, spin-polarised) and 15 s (120 k-points) on 16 vCPUs (Intel Xeon).", "r²SCAN relaxation (27 atoms, 36 k-points, 6 steps): 19 s on 16 vCPUs (Intel Xeon).", "r²SCAN single point with band energies, 3 runs (27 atoms, 36 k-points): from 9 s (bands at 15 k-points) to 22 s (bands at 43 k-points) on 16 vCPUs (Intel Xeon), summing to 46 s.", "Together these used 25 vCPU-minutes."]}}